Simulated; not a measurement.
{"formula": "Ca3CuZn", "space_group": "C2/m", "property": "optical response and colour of a metal", "method": {"name": "r²SCAN", "program": "dft", "known_error": "In our tests on 21 metals, its reflectance near 633 nm missed the measured one by 4 percentage points in the median, but by 19 to 28 in copper, TiN and AuAl₂, and in an earlier test by 38 in VN."}, "notes": ["The spectrum is that of independent particles, without local fields or spin–orbit coupling. The free electrons' damping isn't calculated, but taken as 0.1 eV. The transitions between bands are smeared by 0.1 eV, and their lifetimes, which would smooth peaks and dips, are left out.", "A reflectance is a flat surface's at normal incidence, and the colour is that of its mirror reflection in daylight. They and ε are means over polarisations. The film is free-standing and has that mean ε, and the sunlight is AM1.5G. The sphere is far smaller than the wavelength, and a value for a range is a mean over photon energy.", "r²SCAN puts the filled d bands of Cu too high, so any transitions from them begin too low, in a true metal by some tenths of an eV.", "The lowest plasmon is taken as the first energy at which ε₁ rises through zero with an ε₂ under 2, or under 5 if that zero is sharp. The strongest peak of energy loss can lie far higher. Over 8 eV ε₁ often grazes zero, so the plasmon can be many eV wide, and another zero could have counted. Its energy hasn't been tested against measurement."], "values": {"unscreened_plasma_energy_of_free_electrons_eV": 3.78, "least_unscreened_plasma_energy_over_polarisations_eV": 2.82, "polarisation_of_plasmon_and_onset": "in the direction in which the crystal conducts best", "lowest_plasmon_eV": 10.17, "interband_onset_eV": null, "reflectance_percent": {"450 nm": 55, "550 nm": 71, "633 nm": 77, "650 nm": 78}, "permittivity_at_633_nm": {"ε1": -11, "ε2": 5.9}, "interband_ε2": {"0.5 eV": 70, "0.75 eV": 46, "1 eV": 31, "1.25 eV": 20, "1.5 eV": 12, "2 eV": 5.4, "3 eV": 3.8, "5 eV": 2.9}, "plasmonic_quality_−ε1/ε2_at_633_nm": 1.9, "colour_CIELAB": {"L*": 88, "a*": 0, "b*": 13, "C*": 13}, "sunlight_absorbed_by_an_opaque_piece_percent": 26, "daylight_through_a_10_nm_film_percent": 55, "width_of_hyperbolic_range_eV": 0.0, "absorption_of_a_small_sphere_in_water_um2_per_um3": {"400 to 700 nm": 48, "700 to 1350 nm": 4.0}, "mean_interband_ε2_from_800_to_2500_nm": 32}, "structure": {"cell": {"a": 10.423, "b": 6.617, "c": 8.947, "beta": 115.66}, "sites": [["Ca", "4i", 0.0145, 0, 0.2422], ["Ca", "4i", 0.295, 0, 0.6626], ["Ca", "4i", 0.3089, 0, 0.1395], ["Cu", "4g", 0, 0.3178, 0], ["Zn", "4h", 0, 0.3099, 0.5]], "relaxed_in": "r²SCAN", "starting_structure": "a calculated one from the Alexandria database"}, "ground_state": {"method": "r²SCAN", "program": "dft", "energy_above_hull_meV_per_atom": 51, "magnetic_order": "none"}, "notes_on_the_results": {"notes": ["The free electrons' plasma energy is 3.78 eV (4.6 along b, 3.8 along c and 2.8 perpendicular to the bc plane). The plasmon is given for light polarised in the direction in which the crystal conducts best. That polarisation's ε₁ first rises through zero at 4.68 eV, but with an ε₂ of 2.1 that is too damped to count as a plasmon. With such a loss a zero counts only if its width is under a fifth of its energy, and this one's width is 2.31 eV. The lowest zero that is sharp, or has little loss, is the plasmon at 10.17 eV.", "For light polarised in the direction in which the crystal conducts best, the ε₂ of the transitions between bands is already over 1 at 0.3 eV, the lowest energy that is looked at, so no onset is given. A clear window, in which it stays under 1 just above the plasmon, is looked for only where the plasmon lies under 5 eV.", "At 633 nm, depending on the polarisation, the reflectance runs from 74 to 82%, a contrast of 7 points by the unrounded values.", "Between 0.5 and 5 eV, a small sphere of it in water absorbs with its most prominent peak at 3.24 eV, where its cross-section for each volume is 99 μm² per μm³ and ε is −2.8 + 2.6i for the polarisation that absorbs most. The sphere's plasmon needs ε₁ near −3.5 and a small ε₂.", "From 4.69 eV to 5.34 eV, ε₁ is negative for one polarisation and positive for another, and that is the widest of several such stretches. But to count as hyperbolic it has to be larger in size than ε₂ in both, and no such range is 0.05 eV wide. Within that stretch it comes nearest at 4.96 eV, where ε is −1.0 + 3.6i at 14° from c and 0.65 + 2.6i along b."]}, "run_times": {"this_property": ["r²SCAN single point with independent-particle optics (10 atoms, 245 k-points, 168 bands, k·p interpolation between the k-points): 75 s on 16 vCPUs (Intel Xeon)."]}}